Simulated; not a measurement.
{"formula": "Ni2Te3", "space_group": "R-3c", "property": "orbital make-up of the electronic states", "method": {"name": "r²SCAN, with Löwdin's projections of the states", "program": "our DFT code", "known_error": "In our tests on 61 crystals, our DFT code and VASP agreed within 0.05 eV on a centre and 1 point on a share nine times in ten, but another choice of orbitals often changes a share by 10 to 60% of itself, and typically moves a centre by 0.1 eV, or by 0.3 for an early metal's d and 0.7 for a metal's p."}, "notes": ["Our DFT code projects the states on free atoms' orbitals, made orthogonal by Löwdin's method, and our own script averages over energy, so counts and shares are approximate.", "A shell's centre is the mean energy of the middle 80% of its filled states, over all its element's atoms, and its marks are the means around their 10% and 90% points. Its count includes its share of the bonds, so a formally empty shell has one too.", "Energies are from the Fermi level, and states are counted down to −12 eV, or −17 for Te 5s and Te 5p. A shell may have gaps between its marks, so its centre is a mean and needn't be a level. Weight in a distant band can pull a mark far out, and the centre too.", "Densities of states are of both spins, and are converged to about 5%, except beside narrow peaks and in dips. Those at the Fermi level are averaged over about 0.1 eV, so beside a steep edge they take in its tail.", "The rest of the states lies in shells that aren't named, such as most elements' outer s, or in no orbital, as between the atoms. Most metals' empty p shells aren't projected on, so their neighbours' counts and shares take in part of that weight.", "These states are calculated without spin–orbit coupling, which would split Te 5p."], "structure": {"cell": {"a": 6.599, "c": 17.171}, "sites": [["Ni", "12c", 0, 0, 0.1522], ["Te", "18e", 0.3073, 0, 0.25]], "relaxed_in": "r²SCAN", "starting_structure": "a calculated one from the Open Quantum Materials Database"}, "values": {"filled_shells": {"Ni 3d": {"electrons_per_atom": 8.9, "centre_eV": -2.28, "lower_mark_eV": -3.9, "upper_mark_eV": -1.1}, "Te 5s": {"electrons_per_atom": 1.9, "centre_eV": -11.87, "lower_mark_eV": -13.2, "upper_mark_eV": -7.6}, "Te 5p": {"electrons_per_atom": 4.2, "centre_eV": -3.71, "lower_mark_eV": -6.2, "upper_mark_eV": -0.9}}, "states_at_the_fermi_level_per_eV_per_atom": 0.56, "mean_states_per_eV_per_atom_in_ranges_from_the_fermi_level": {"−1.5 to 0 eV": 0.67, "−0.3 to 0 eV": 0.58, "0 to 0.3 eV": 0.56, "0 to 1.5 eV": 0.66}, "shares_at_the_fermi_level_percent": {"Te 5p": 51, "Ni 3d": 41, "Te 5s": 4, "the rest": 4}, "states_at_the_fermi_level_per_eV_per_atom_of_its_element": {"Ni 3d": 0.58, "Te 5s": 0.036, "Te 5p": 0.47}}, "ground_state": {"method": "r²SCAN", "program": "our DFT code", "energy_above_hull_meV_per_atom": 56, "magnetic_order": "none"}, "notes_on_the_results": {"notes": ["Within 1.5 eV of the Fermi level the density of states, per eV and atom and averaged over about 0.1 eV, is highest (1.23) at the lower end of that range. Within 1.5 eV of the Fermi level it is lowest (0.52) at −0.80 eV.", "The remaining notes are on the crystal's structure and ground state.", "Another structure of this formula, one built by analogy with a form of Pt₂Te₃, in space group R-3m, lies 22 meV per atom below the crystal."]}, "run_times": {"this_property": ["Our DFT code, r²SCAN single point with density of states (10 atoms, 7×7×7 k-mesh, 12×12×12 k-mesh for the density of states): 38 s on 16 vCPUs (Intel Xeon)."]}}